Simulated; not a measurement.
{"formula": "Ba2In15Sn2", "space_group": "R-3m", "property": "relaxed structure and formation energy", "method": {"name": "r²SCAN", "program": "dft", "known_error": "On alloys and other crystals with few anions or none in our tests, it missed measured formation enthalpies by 0.05 eV per atom and volumes by 1.5% on average. Its competing phases and elements may have used any of our builds. Put on one zero, their energies agreed within 0.13 meV per atom in nine of ten, but about one magnetic run in fifty ended in another state."}, "notes": ["The values with spin–orbit coupling rest on a further run, with no atom moved. All the others leave it out.", "The hull is built from a list of measured and predicted phases of these elements, in the same method. Most of those were relaxed by a learned potential and then loosely by DFT, which in a few left the potential's cell as it was.", "The states at the Fermi level are averaged over about 0.1 eV.", "A label such as In1 counts that element's sites, in the structure's order.", "The formation energy is relative to bcc Ba, tetragonal In and grey Sn.", "Our list of phases has no other structure of this formula, so none was compared.", "r²SCAN puts grey tin, the reference for Sn, about 0.1 eV per atom too far below white tin, the metal (against the real difference in Mehl et al., arXiv:2010.07168). So a metal's formation energy can be about 0.1 eV too high for each Sn atom, as our fit to measured intermetallics also finds, with a wide scatter. That changes its energy above the hull only where elemental Sn is a competing phase."], "values": {"formation_energy_eV_per_atom": -0.182, "energy_above_hull_meV_per_atom": 93, "cohesive_energy_eV_per_atom": 2.63, "band_gap_eV": 0.0, "states_at_fermi_level_per_eV_per_atom": 0.43, "unenhanced_sommerfeld_coefficient_mJ_per_K2_per_mol_of_atoms": 1.01, "density_g_per_cm3": 6.79, "volume_Å3_per_atom": 28.76, "magnetic_order": "none", "formation_energy_with_spin_orbit_eV_per_atom": -0.184, "band_gap_with_spin_orbit_eV": 0.0, "states_at_fermi_level_with_spin_orbit_per_eV_per_atom": 0.42, "dimensions_of_bonding": 3, "is_polar": false, "nearest_neighbours_Å": {"In–In": 3.04, "In–Sn": 3.21, "Ba–In": 3.72}, "neighbours": {"Ba": "18 In at 3.72 to 4.33 Å and 1 Sn at 3.90 Å", "In1": "8 In (4 at 3.14 and 4 at 3.22 Å), 2 Sn at 3.21 Å and 2 Ba at 4.23 Å [icosahedron]", "In2": "8 In at 3.04 to 3.63 Å, 2 Sn at 3.55 Å and 2 Ba at 3.80 Å [distorted icosahedron]", "In3": "8 In at 3.10 to 3.63 Å, 1 Sn at 3.46 Å and 3 Ba (1 at 3.72, 1 at 4.00 and 1 at 4.33 Å)", "Sn": "12 In (3 at 3.21, 3 at 3.46 and 6 at 3.55 Å), 1 Sn at 3.65 Å and 1 Ba at 3.90 Å"}, "lowest_mixture_of_other_formulas": [{"formula": "BaIn7", "space_group": "P4/mmm", "share_of_atoms": 0.842, "formation_energy_eV_per_atom": -0.326, "structure_is_by_analogy": true}, {"formula": "Sn", "share_of_atoms": 0.105}, {"formula": "In", "share_of_atoms": 0.053}], "energy_above_that_mixture_meV_per_atom": 93}, "structure": {"cell": {"a": 10.598, "c": 16.85}, "sites": [["Ba", "6c", 0, 0, 0.3397], ["In", "9d", 0.5, 0, 0.5], ["In", "18f", 0.2871, 0, 0], ["In", "18h", 0.1616, 0.8384, 0.4734], ["Sn", "6c", 0, 0, 0.1084]], "relaxed_in": "r²SCAN", "before_relaxation": {"source": "a calculated one from the Alexandria database", "space_group": "R-3m", "cell": {"a": 10.931, "c": 16.287}, "sites": [["Ba", "6c", 0, 0, 0.3406], ["In", "9d", 0.5, 0, 0.5], ["In", "18f", 0.2943, 0, 0], ["In", "18h", 0.1619, 0.8381, 0.4798], ["Sn", "6c", 0, 0, 0.0996]]}}, "notes_on_the_results": {"notes": ["DFT reaches this structure both by itself and after a learned potential has taken the relaxation's first steps. No distortion of lower symmetry was looked for, except any that an order of spins or orbitals brings, so the crystal may be unstable against one.", "No moments survive from a start with parallel spins."]}, "run_times": {"relaxation_and_ground_state": ["The learned potential PET-MAD, first guess at the structure, which DFT may not use (19 atoms): 14 s on 4 vCPUs (Intel Xeon).", "r²SCAN single point, 3 runs (19 atoms): from 21 s (80 k-points, light settings) to 33 s (3×3×3 k-mesh, spin-polarised) on 4 vCPUs (Intel Xeon), summing to 85 s.", "r²SCAN single point, 2 runs (19 atoms): 10 s (175 k-points) and 14 s (80 k-points, spin-polarised, light settings) on 16 vCPUs.", "r²SCAN relaxation, 3 runs (19 atoms): from 17 s (80 k-points, 5 steps) to 26 s (32 k-points, 6 steps) on 16 vCPUs, summing to 66 s.", "r²SCAN single point with band energies (19 atoms, 108 k-points, bands at 50 k-points): 12 s on 16 vCPUs (AMD EPYC).", "r²SCAN single point with density of states (19 atoms, 50 k-points, 400-point k-mesh for the density of states): 10 s on 16 vCPUs (AMD EPYC).", "r²SCAN+SOC single point with density of states (19 atoms, 50 k-points, 400-point k-mesh for the density of states): 36 s on 16 vCPUs (AMD EPYC).", "Together these used 46 vCPU-minutes."]}}